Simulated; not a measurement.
{"formula": "Co3RuAl4", "space_group": "P4/mmm", "property": "plasma frequency and Fermi velocity", "method": {"name": "r²SCAN", "program": "The DFT code and BoltzTraP2 26.3.1", "known_error": "In our tests on 28 metals, its plasma frequencies missed the measured ones by 13% in the median and were mostly too high, most of all in the magnets Fe and FeSn, at 1.7 and 2.6 times the measured."}, "notes": ["BoltzTraP2 interpolated the bands from 504 irreducible k-points. The sums over the Fermi surface are at 300 K, without spin–orbit coupling, averaged over magnetic domains. The plasma frequency is Drude's, unscreened. All electrons are taken to have one mean free path λ, which isn't calculated. Correlations that make electrons heavier are left out.", "These are the figures of the magnetic order that is given, and can change much with that order.", "The remaining notes are on the crystal's structure and ground state.", "r²SCAN puts the magnetic metals Cr, Fe and Co too low in energy beside many of their compounds, so one that has been made can seem unstable, most of all where that element is among its competing phases.", "r²SCAN can give a metal moments that are too large, or that the real one lacks, and can choose the wrong order."], "caution": "The crystal's structure or ground state is in some doubt; see the notes after the results.", "values": {"plasma_frequency_eV": 3.93, "rms_fermi_velocity_1e5_m_per_s": 5.37, "resistivity_times_mean_free_path_1e-16_ohm_m2": 18.2, "lowest_plasma_frequency_eV": 3.82, "highest_plasma_frequency_eV": 3.98, "resistivity_times_mean_free_path_along_best_axis_1e-16_ohm_m2": 17.4, "resistivity_times_mean_free_path_along_worst_axis_1e-16_ohm_m2": 20.1}, "structure": {"cell": {"a": 2.887, "c": 11.433}, "sites": [["Co", "1a", 0, 0, 0], ["Co", "2g", 0, 0, 0.2428], ["Ru", "1b", 0, 0, 0.5], ["Al", "2h", 0.5, 0.5, 0.1227], ["Al", "2h", 0.5, 0.5, 0.3679]], "relaxed_in": "r²SCAN", "starting_structure": "a calculated one from the Alexandria database"}, "ground_state": {"method": "r²SCAN", "program": "dft", "energy_above_hull_meV_per_atom": 16, "magnetic_order": "antiferromagnetic"}, "notes_on_the_results": {"notes": ["The plasma frequency is 3.98 eV in the ab plane and 3.82 along c, with a root mean square of 3.93. On their own k-mesh, these sums have 0.24 states per eV and atom at the Fermi level.", "The resistivity times λ is 17.4 × 10⁻¹⁶ Ω m² in the ab plane and 20.1 along c, with a harmonic mean of 18.2.", "The remaining notes are on the crystal's structure and ground state.", "In its magnetic order, a distortion strains the crystal by up to 0.9%, which is averaged out in the structure that is given."]}, "run_times": {"this_property": ["r²SCAN single point with band energies, 6 runs (16 atoms, 432 k-points, spin-polarised): from 23 s (bands at 84 k-points) to 45 s (bands at 320 k-points) on 16 vCPUs (AMD EPYC), summing to 3.6 min.", "BoltzTraP2, band interpolation and Boltzmann transport, 3 runs (16 atoms, 18 bands): from 7 s (84 irreducible k-points) to 8 s (504 irreducible k-points) on 4 vCPUs (Intel Xeon), summing to 23 s.", "Together these used 60 vCPU-minutes."]}}